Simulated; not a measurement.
{"formula": "CoRh2Ge4", "space_group": "C2/m", "property": "relaxed structure and formation energy", "method": {"name": "r²SCAN", "program": "dft", "known_error": "On magnetic metals in our tests, it missed measured formation enthalpies by 0.08 eV per atom and volumes by 2% on average. Its competing phases and elements may have used any of our builds. Put on one zero, their energies agreed within 0.13 meV per atom in nine of ten, but about one magnetic run in fifty ended in another state."}, "notes": ["A learned potential took the relaxation's first steps, and DFT finished it. No distortion of lower symmetry was looked for, except any that an order of spins or orbitals brings, so the crystal may be unstable against one.", "The hull is built from a list of measured and predicted phases of these elements, in the same method. Most of those were relaxed by a learned potential and then loosely by DFT, which in a few left the potential's cell as it was.", "In our tests the cohesive energies of 22 transition metals missed by 0.4 eV per atom on average, and a compound carries its elements' errors in proportion.", "The states at the Fermi level are averaged over about 0.1 eV.", "A label such as Ge1 counts that element's sites, in the structure's order.", "The formation energy is relative to ferromagnetic fcc Co (lower in r²SCAN than its usual form), fcc Rh and diamond Ge.", "Our list of phases has no other structure of this formula, so none was compared.", "r²SCAN puts the magnetic metals Cr, Fe and Co too low in energy beside many of their compounds, so one that has been made can seem unstable, most of all where that element is among its competing phases. In our tests, the formation energies of CoSb, Co₂P, Zr₂Co, HfCo₂, FeGe, FeSi and Cr₃Si lay about 0.1 to 0.2 eV per atom above measured ones, but those of Pt's alloys with Cr or Fe (CrPt₃, FePt, FePt₃ and Fe₃Pt) lay about as far below."], "caution": "Some of these results are doubtful; see the notes after them.", "structure": {"cell": {"a": 11.916, "b": 3.337, "c": 6.274, "beta": 115.74}, "sites": [["Co", "2a", 0, 0, 0], ["Rh", "4i", 0.2566, 0, 0.3084], ["Ge", "4i", 0.1499, 0, 0.8532], ["Ge", "4i", 0.4095, 0, 0.7135]], "relaxed_in": "r²SCAN", "before_relaxation": {"source": "a calculated one from the Alexandria database", "space_group": "C2/m", "cell": {"a": 12.068, "b": 3.339, "c": 6.358, "beta": 115.82}, "sites": [["Co", "2a", 0, 0, 0], ["Rh", "4i", 0.2568, 0, 0.3082], ["Ge", "4i", 0.1493, 0, 0.854], ["Ge", "4i", 0.4097, 0, 0.7123]]}}, "values": {"formation_energy_eV_per_atom": -0.284, "energy_above_hull_meV_per_atom": 65, "cohesive_energy_eV_per_atom": 4.73, "band_gap_eV": 0.0, "states_at_fermi_level_per_eV_per_atom": 0.36, "unenhanced_sommerfeld_coefficient_mJ_per_K2_per_mol_of_atoms": 0.85, "density_g_per_cm3": 8.21, "volume_Å3_per_atom": 16.05, "magnetic_order": "antiferromagnetic", "kind_of_order_is_decided_in_this_method": false, "net_moment_μB_per_formula_unit": 0.0, "dimensions_of_bonding": 3, "is_polar": false, "nearest_neighbours_Å": {"Co–Ge": 2.34, "Rh–Ge": 2.4}, "neighbours": {"Co": "6 Ge at 2.34 Å and 2 Rh at 2.82 Å", "Rh": "6 Ge at 2.40 to 2.57 Å, 1 Co at 2.82 Å and 2 Rh at 2.99 Å", "Ge1": "1 Co at 2.34 Å, 3 Rh (2 at 2.46 and 1 at 2.57 Å) and 2 Ge at 2.84 Å", "Ge2": "2 Co at 2.34 Å and 3 Rh (1 at 2.40 and 2 at 2.55 Å)"}, "shortest_distances_of_other_pairs_Å": {"Co–Co": 3.34}, "lowest_mixture_of_other_formulas": [{"formula": "RhGe", "space_group": "Pnma", "share_of_atoms": 0.571, "formation_energy_eV_per_atom": -0.558, "structure_is_from": "the Materials Project"}, {"formula": "CoGe", "space_group": "Pnma", "share_of_atoms": 0.286, "formation_energy_eV_per_atom": -0.104, "structure_is_by_analogy": true}, {"formula": "Ge", "share_of_atoms": 0.143}], "energy_above_that_mixture_meV_per_atom": 65}, "notes_on_the_results": {"notes": ["The magnetic order is undecided, since the lowest states are too close to rank with confidence. DFT often gives a metal weak moments that the real one lacks, so this one's may not be real."]}, "run_times": {"relaxation_and_ground_state": ["The learned potential PET-OMat, first guess at the structure, which DFT may not use (7 atoms): 8 s on 4 vCPUs (AMD EPYC).", "r²SCAN single point, 7 runs (7 atoms): from 11 s (324 k-points, light settings) to 23 s (324 k-points, spin-polarised, light settings) on 4 vCPUs (AMD EPYC), summing to 1.7 min.", "r²SCAN single point, 7 runs: from 12 s (7 atoms, 864 k-points) to 47 s (14 atoms, 432 k-points, spin-polarised) on 16 vCPUs (AMD EPYC), summing to 3.1 min.", "r²SCAN relaxation (7 atoms, 384 k-points, 7 steps): 17 s on 16 vCPUs (AMD EPYC).", "r²SCAN single point with band energies (14 atoms, 432 k-points, bands at 484 k-points, spin-polarised): 2.0 min on 16 vCPUs (AMD EPYC).", "Together these used 94 vCPU-minutes."]}}